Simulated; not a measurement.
{"formula": "Ag2GaBS4", "space_group": "I-4", "property": "point defect", "of": {"defect": "B vacancy"}, "method": {"name": "HSE06 supercell at one k-point, with the atoms held where r²SCAN left them after a search in PBEsol, and corrected for its size", "program": "VASP 6.6.1, with our DFT code for the band gap and the permittivities, and pydefect 0.10.1 for the correction", "known_error": "This sort of defect wasn't checked systematically, but donors' levels deeper than 0.1 eV were 0.3 eV from measured ones on average, and anion vacancies' 0.5 eV."}, "notes": ["Charges from +3 to −3 were calculated, in a supercell of 48 atoms whose images lie 10.1 Å apart. There, at one mean-value k-point, away from Γ, VASP relaxed 39 defect structures with PBEsol, and then, with r²SCAN, the best at each charge that the defect held. A relaxation stops, often at its first step in the second functional, once it is predicted to gain under 4 meV more in the first or 8 meV in the second, and that gain is counted. One that runs out of steps may have up to 50 meV left. The size correction (after Kumagai and Oba) uses a static permittivity of 9.0 to 9.5 by axis.", "VASP then ran HSE06 on six of the defect's structures and on the perfect cell, with the atoms held. Those are the states that were stable in r²SCAN or might become so, and the hybrid hasn't tested any other charge. The valence-band top is the perfect cell's highest level, moved by r²SCAN's step from its k-point to the true top, and the gap of 2.8 eV is HSE06's by our DFT code.", "Only the nearest neighbours are listed, so longer bonds may be left out.", "The remaining notes are on the crystal's structure and ground state.", "r²SCAN puts Cu's and Ag's filled d levels too high, so such a compound's gap is typically 0.6 to 1.1 eV too narrow, and can close."], "caution": "Some of these results are doubtful; see the notes after them.", "values": {"host_band_gap_eV": 2.82, "stable_charges": [1, -1, -3], "further_charges_may_be_stable": true, "transition_levels": [{"charges": "+1/-1", "above_valence_band_eV": 0.75, "below_conduction_band_eV": 2.07}, {"charges": "-1/-3", "above_valence_band_eV": 1.46, "below_conduction_band_eV": 1.35}]}, "structure": {"cell": {"a": 5.611, "c": 9.543}, "sites": [["Ag", "2a", 0, 0, 0], ["Ag", "2c", 0, 0.5, 0.25], ["Ga", "2b", 0, 0, 0.5], ["B", "2d", 0, 0.5, 0.75], ["S", "8g", 0.1853, 0.2802, 0.637]], "relaxed_in": "r²SCAN", "starting_structure": "a calculated one from the Alexandria database"}, "ground_state": {"method": "r²SCAN", "program": "our DFT code", "energy_above_hull_meV_per_atom": 20, "magnetic_order": "none"}, "notes_on_the_results": {"notes": ["As the Fermi level rises through the gap, the defect's charge goes from +1 to −1, then −3. (+1/−1) lies 0.75 eV above the valence-band top and 2.07 eV below the conduction-band bottom. It takes more than one electron at once, but there the charge 0 lies 0.07 eV higher, so near that a negative U isn't shown. (−1/−3) lies 1.46 eV above the valence-band top and 1.35 eV below the conduction-band bottom. It takes more than one electron at once, but there the charge −2 lies 0.05 eV higher, so near that a negative U isn't shown.", "Counting from the valence-band top, the study from r²SCAN's energies, in the same gap, has (+2/+1) at 0.16 eV; (+1/−1) at 0.70 eV; (−1/−3) at 1.38 eV.", "At a charge of −3, its 4 nearest S (at first 1.94 Å away) move about 0.1 Å outwards. At a charge of −1, its 4 nearest S (at first 1.94 Å away) move by up to 0.2 Å outwards and 0.3 Å inwards, and two S have formed a bond of 2.13 Å. At a charge of +1, one S atom nearby moves 1.5 Å, and then has 2 S at 2.08 Å.", "At a charge of −2 at least one starting structure didn't settle, or rearranged the whole cell, and is left out. At a charge of −1 or above, the vacancy's holes can bond the anions around it in many ways. So further starting structures brought those anions together, or moved one towards the empty site. The most promising new structures, if any, were also relaxed in r²SCAN, and count where it finds them clearly lower. A still lower one isn't ruled out.", "HSE06 often makes so wide a gap too narrow, by a few tenths of an eV or, in the widest, by over 2 eV, so levels may lie further from one edge or both than is given, and one just inside the true gap may be missed."]}, "run_times": {"this_property": ["Our DFT code, r²SCAN single point (8 atoms, 4×4×4 k-mesh): 8 s on 4 vCPUs (AMD EPYC).", "Our DFT code, HSE06 single point with band energies (8 atoms, 4×4×4 k-mesh, bands at 1 k-point): 25 s on 16 vCPUs (AMD EPYC).", "Our DFT code, r²SCAN single point with band energies (8 atoms, 5×5×5 k-mesh, bands at 4 k-points): 7 s on 4 vCPUs (AMD EPYC).", "Our DFT code, r²SCAN DFPT Γ-point phonons, permittivity and Born charges with their ground state (8 atoms, 5×5×5 k-mesh, further k-points of its own for the field's response): 21 s on 16 vCPUs (AMD EPYC).", "pydefect, finite-size charge corrections, 56 runs: 2 to 3 s each on 4 vCPUs, summing to 2.2 min.", "Its runs, timed or not, include those on the perfect crystal, and the semilocal search for the defect's structures."]}}